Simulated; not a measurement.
{"formula": "CuAl3P2Se2", "space_group": "P-4m2", "property": "point defect", "of": {"defect": "Se vacancy"}, "method": {"name": "r²SCAN supercell at one k-point, searched from several starting structures in PBEsol, corrected for its size, and set against HSE06's band edges", "program": "VASP 6.6.1, with our DFT code for the band edges and the permittivity, and pydefect 0.10.1 for the correction", "known_error": "Seven anion vacancies' levels were 0.6 eV from measured ones on average; formation energies were 0.5 eV off for Schottky and Frenkel pairs, nearly all in halides, and a like calculation of neutral oxygen vacancies was 0.8 eV off."}, "notes": ["Charges from +2 to −2 were calculated, in a supercell of 64 atoms whose images lie 11.0 Å apart. There, at one mean-value k-point, away from Γ, VASP relaxed 14 defect structures with PBEsol, and then, with r²SCAN, the best at each charge that the defect held. A relaxation stops, often at its first step in the second functional, once it is predicted to gain under 4 meV more in the first or 8 meV in the second, and that gain is counted. One that runs out of steps may have up to 50 meV left. The size correction (after Kumagai and Oba) uses a static permittivity of 9.1 to 9.2 by axis.", "The remaining notes are on the crystal's structure and ground state.", "r²SCAN puts Cu's and Ag's filled d levels too high, so such a compound's gap is typically 0.6 to 1.1 eV too narrow, and can close."], "caution": "Some of these results are doubtful; see the notes after them.", "structure": {"cell": {"a": 3.891, "c": 11.126}, "sites": [["Cu", "1a", 0, 0, 0], ["Al", "1d", 0, 0, 0.5], ["Al", "2f", 0.5, 0.5, 0.2558], ["P", "2g", 0, 0.5, 0.3773], ["Se", "2g", 0, 0.5, 0.8731]], "relaxed_in": "r²SCAN", "starting_structure": "a calculated one, made by putting other elements into a structure from the Materials Project or the Crystallography Open Database and relaxing it with the learned potential PET-OMat"}, "values": {"host_band_gap_eV": 1.91, "stable_charges": [2, 0, -1, -2], "transition_levels": [{"charges": "+2/0", "above_valence_band_eV": 0.16, "below_conduction_band_eV": 1.74}, {"charges": "0/-1", "above_valence_band_eV": 1.14, "below_conduction_band_eV": 0.77}, {"charges": "-1/-2", "above_valence_band_eV": 1.83, "below_conduction_band_eV": 0.08}], "formation_energy_with_fermi_level_at_valence_band_top_eV": {"+2": 2.05, "+1": 2.63, "0": 2.38, "-1": 3.51, "-2": 5.34}, "formation_energy_with_fermi_level_in_mid_gap_eV": 2.38, "growth_for_these_energies": {"favours_the_defect": "most", "chemical_potentials_from_elements_at_0_K_eV": {"Se": -0.99}, "in_equilibrium_with": ["the phases into which the crystal would decompose, in its place", "elemental Cu", "solid CuAlSe₂ from the Materials Project", "solid CuAl₅Se₈ (structure by analogy)"]}, "opposite_growth": {"chemical_potentials_from_elements_at_0_K_eV": {"Se": -0.83}, "in_equilibrium_with": ["the phases into which the crystal would decompose, in its place", "solid AlP from the Materials Project", "solid CuAlSe₂ from the Materials Project", "solid CuAl₅Se₈ (structure by analogy)", "solid CuP₂ from the Materials Project"], "adds_to_formation_energy_eV": 0.16}, "unpaired_electrons": {"+2": 0, "0": 0, "-1": 1, "-2": 0}, "capture_of_a_carrier": {"charge_before": -1, "captures": "hole", "zero_phonon_line_eV": 1.14, "relaxation_energy_eV": 0.2, "mean_phonon_energy_meV": 33, "huang_rhys_factor": null, "classical_barrier_to_nonradiative_capture_eV": 1.11, "emission_peak_if_radiative_eV": 0.94, "emission_width_at_300_K_eV": 0.25}}, "ground_state": {"method": "r²SCAN", "program": "our DFT code", "energy_above_hull_meV_per_atom": 6, "magnetic_order": "none"}, "notes_on_the_results": {"notes": ["Aligned by the mean electrostatic potential, HSE06's valence-band top lies 0.67 eV below r²SCAN's, and its conduction-band bottom 0.03 eV above r²SCAN's, whose gap is 1.20 eV with the supercell's settings. Unless it is said below, a deep level stays put while those edges move, so its depth changes by that edge's shift.", "The level (+2/0) takes more than one electron at once (negative U), and there the charge +1 lies 0.42 eV higher.", "At a charge of +2, its 2 nearest Cu (at first 2.40 Å away) move about 0.6 Å outwards, and its 2 nearest Al (at first 2.42 Å away) move about 0.55 Å outwards. At a charge of 0, one Cu atom nearby moves 1.1 Å towards the site, and then has 1 Cu at 2.44 Å, 3 Se at 2.55 to 2.89 Å and 2 Al at 2.78 to 2.84 Å, while one other Cu atom moves 1.1 Å towards the site. At a charge of −1, with one unpaired electron and 67% of the atoms' spin on two Al and two Cu, one Cu atom nearby moves 1.4 Å towards the site, and then has 1 Cu at 2.35 Å, 1 Se at 2.49 Å and 2 Al at 2.57 to 2.61 Å, while one other Cu atom moves 1.4 Å towards the site. At a charge of −2, one Cu atom nearby moves 1.5 Å towards the site, and then has 1 Cu at 2.32 Å, 2 Al at 2.49 to 2.54 Å and 1 Se at 2.49 Å, while one other Cu atom moves 1.5 Å towards the site.", "These energies put the crystal 6 meV per atom above its competing phases of other formulas, which is within the functional's error, so it is taken as level with them, which narrows the chemical potentials' range or fixes them.", "At a charge of −1 the defect can capture a hole from the valence-band top, which frees 1.14 eV. The atoms then move, by 5.2 amu^½ Å in mass-weighted distance, and give 0.20 eV to phonons, so the emission peaks at 0.94 eV. Of that relaxation, 0.05 eV is the correction for the cell's size, mostly for the ions' polarisation beyond it. The motion and its forces are only those within the cell. By the forces that set off that motion, the phonons' mean energy is 33 meV, and so the Huang–Rhys factor is 6.0. That makes the band 0.19 eV wide at half its height in the cold, and 0.25 eV at 300 K. The two states' parabolas cross 1.1 eV up, which is the classical barrier to capture without light. Any error in HSE06's gap passes into these energies. Stiff modes rule the phonons' mean energy, and far softer ones the atoms' motion, so that Huang–Rhys factor can't be trusted. In our tests in GaN, this method's emission peaks were 0.15 to 0.9 eV too low.", "That near the valence-band top, and at so high a charge, (+2/0) may not lie in the gap at all, given the error of the correction for the cell's size. That near the conduction-band bottom, and at so high a charge, (−1/−2) may not lie in the gap at all, given the error of the correction for the cell's size.", "The level (+2/0) lies inside r²SCAN's own valence band, and would leave the gap if it moved with that edge to HSE06's. Only the nearest neighbours are listed, so longer bonds may be left out."]}, "run_times": {"this_property": ["Our DFT code, r²SCAN single point (8 atoms, 50 k-points): 7 s on 4 vCPUs (AMD EPYC).", "Our DFT code, HSE06 single point with band energies (8 atoms, 147 k-points, bands at 3 k-points): 71 s on 16 vCPUs (AMD EPYC).", "Our DFT code, r²SCAN single point with band energies (8 atoms, 128 k-points, bands at 4 k-points): 8 s on 4 vCPUs (AMD EPYC).", "Our DFT code, r²SCAN DFPT Γ-point phonons, permittivity and Born charges with their ground state (8 atoms, 128 k-points, further k-points of its own for the field's response): 35 s on 16 vCPUs (AMD EPYC).", "pydefect, finite-size charge corrections, 15 runs: 2 to 3 s each on 4 vCPUs (AMD EPYC), summing to 35 s.", "Its runs, timed or not, include those on the perfect crystal, and any on an element, but not those behind its hull of competing phases."]}}